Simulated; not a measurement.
{"formula": "Ni2IrGa3", "space_group": "P4/mmm", "property": "plasma frequency and Fermi velocity", "method": {"name": "r²SCAN", "program": "The DFT code and BoltzTraP2 26.3.1", "known_error": "In our tests on 28 metals, its plasma frequencies missed the measured ones by 13% in the median and were mostly too high, most of all in the magnets Fe and FeSn, at 1.7 and 2.6 times the measured."}, "notes": ["BoltzTraP2 interpolated the bands from 1598 irreducible k-points. The sums over the Fermi surface are at 300 K, without spin–orbit coupling. The plasma frequency is Drude's, unscreened. All electrons are taken to have one mean free path λ, which isn't calculated. Correlations that make electrons heavier are left out."], "values": {"plasma_frequency_eV": 5.61, "rms_fermi_velocity_1e5_m_per_s": 6.66, "resistivity_times_mean_free_path_1e-16_ohm_m2": 10.7, "lowest_plasma_frequency_eV": 5.05, "highest_plasma_frequency_eV": 5.88, "resistivity_times_mean_free_path_along_best_axis_1e-16_ohm_m2": 10.0, "resistivity_times_mean_free_path_along_worst_axis_1e-16_ohm_m2": 12.5}, "structure": {"cell": {"a": 2.939, "c": 8.737}, "sites": [["Ni", "2g", 0, 0, 0.3392], ["Ir", "1a", 0, 0, 0], ["Ga", "1d", 0.5, 0.5, 0.5], ["Ga", "2h", 0.5, 0.5, 0.1816]], "relaxed_in": "r²SCAN", "starting_structure": "a calculated one from the Alexandria database"}, "ground_state": {"method": "r²SCAN", "program": "dft", "energy_above_hull_meV_per_atom": 56, "magnetic_order": "none"}, "notes_on_the_results": {"notes": ["The plasma frequency is 5.88 eV in the ab plane and 5.05 along c, with a root mean square of 5.61. On their own k-mesh, these sums have 0.34 states per eV and atom at the Fermi level.", "The resistivity times λ is 10.0 × 10⁻¹⁶ Ω m² in the ab plane and 12.5 along c, with a harmonic mean of 10.7."]}, "run_times": {"this_property": ["r²SCAN single point with band energies, 5 runs (6 atoms, 588 k-points): from 11 s (bands at 105 k-points) to 19 s (bands at 320 k-points) on 4 vCPUs (AMD EPYC), summing to 74 s.", "r²SCAN single point with band energies, 2 runs (6 atoms, 588 k-points): 8 s (bands at 612 k-points) and 12 s (bands at 1,598 k-points) on 16 vCPUs (AMD EPYC).", "BoltzTraP2, band interpolation and Boltzmann transport, 4 runs (6 atoms, 4 bands): from 7 s (105 irreducible k-points) to 18 s (1,598 irreducible k-points) on 4 vCPUs (AMD EPYC), summing to 44 s.", "Together these used 13 vCPU-minutes."]}}